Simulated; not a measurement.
{"formula": "AgZnPdF6", "space_group": "C2/c", "property": "band gap and magnetic moments under pressure", "method": {"name": "r²SCAN, from cells of slightly less and more volume with the shape and atoms relaxed, at 0 K", "program": "dft", "known_error": "In our tests of r²SCAN on nine mostly stiff crystals without moments, the gap's dE/d ln V was on average 1.0 eV from the measured one and its dE/dP 7 meV per GPa, though a soft crystal's error per GPa can be many times that, and those tests say nothing of a magnet's slopes."}, "notes": ["The remaining notes are on the crystal's structure and ground state.", "r²SCAN can choose the wrong magnetic order, or give one to a crystal that really has none."], "caution": "The crystal's structure or ground state is in some doubt; see the notes after the results.", "values": {"gap_slope_with_pressure_meV_per_GPa": -72.9, "gap_slope_with_log_volume_eV": 3.26, "least_direct_gap_slope_with_log_volume_eV": 3.18, "log_moment_slope_with_log_volume": -0.61, "hydrostatic_bulk_modulus_GPa": 44.7}, "structure": {"cell": {"a": 5.498, "b": 9.176, "c": 10.044, "beta": 90.02}, "sites": [["Ag", "4a", 0, 0, 0], ["Zn", "4e", 0, 0.3248, 0.25], ["Pd", "4e", 0, 0.6627, 0.25], ["F", "8f", 0.1415, 0.4999, 0.6459], ["F", "8f", 0.1628, 0.1802, 0.1351], ["F", "8f", 0.1712, 0.1839, 0.646]], "relaxed_in": "r²SCAN", "starting_structure": "a calculated one from the Alexandria database"}, "ground_state": {"method": "r²SCAN", "program": "dft", "energy_above_hull_meV_per_atom": 53, "band_gap_eV": 0.48, "magnetic_order": "antiferromagnetic", "kind_of_order_is_decided_in_this_method": false}, "notes_on_the_results": {"notes": ["With 2% less and more volume (steps of 0.02 in ln V), and the shape and atoms relaxed, in the same magnetic order, the pressure changes by +0.94 and −0.84 GPa, which is a bulk modulus of 44.7 GPa. Each 1% of volume changes a by 0.14%, b by −0.03% and c by 0.89%, and the angles too.", "The r²SCAN gap changes by −63 meV when squeezed and by +67 meV when stretched, so dE/d ln V is 3.26 eV and dE/dP is −72.9 meV per GPa.", "The least direct gap changes by −62 meV when squeezed and by +65 meV when stretched, so its dE/d ln V is 3.18 eV and its dE/dP is −71.2 meV per GPa.", "The integral of the spin density's size, which is 0.12 μB per atom, changes by +1.33% when squeezed and by −1.12% when stretched, so d ln m/d ln V is −0.61.", "The remaining notes are on the crystal's structure and ground state.", "The crystal's relaxation began in space group P-31c with 18 atoms in the primitive cell, and didn't keep that symmetry.", "The magnetic order is undecided, since the states that were compared may fill their orbitals differently.", "Against the structure on which the magnetic orders were first compared, the lowest one's relaxation strains the crystal by up to 2.4% and shifts atoms by up to 0.12 Å.", "Without a U, the gap in r²SCAN of a compound with moments on an open d shell can be several times too narrow."]}, "run_times": {"this_property": ["r²SCAN relaxation in a fixed cell, 7 runs (36 atoms, 90 k-points, spin-polarised): from 31 s (1 step) to 1.7 min (7 steps) on 16 vCPUs (AMD EPYC), summing to 8.4 min.", "r²SCAN single point with band energies, 3 runs (36 atoms, 90 k-points, bands at 63 k-points, spin-polarised): 46 to 68 s each on 16 vCPUs (AMD EPYC), summing to 2.9 min.", "Together these used 3.0 vCPU-hours."]}}